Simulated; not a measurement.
{"formula": "TlInSe2", "space_group": "I4/mcm", "property": "an insulator's gap by self-consistent GW, the same whatever the starting functional", "method": {"name": "QSGW, starting from the crystal as relaxed in r²SCAN+rVV10", "program": "VASP 6.6.1; our DFT code", "as_run": ["QSGW, by VASP on top of our DFT code's G₀W₀, on the structure that r²SCAN+rVV10 relaxed in our DFT code, without spin–orbit coupling or phonons. Starting from HSE06, the levels and orbitals are iterated in both G and the screening."], "by_quantity": ["band gap, least direct gap: QSGW"], "in_general": "Quasiparticle self-consistent GW iterates the levels and orbitals until they reproduce themselves, so it doesn't depend on the starting functional. Its screening lacks the attraction between electrons and holes and is too weak, so its gaps were 0.55 eV wider than measured ones on average over 154 crystals (Großmann and colleagues, 2025). Spin–orbit coupling and phonons, which both narrow gaps, are left out. Our DFT code calculates the first step and VASP the further cycles. Our own scripts extrapolate the first step in plane waves and k-points, add the cycles' change, corrected for their coarse mesh, and interpolate onto denser bands."}, "notes": ["QSGW, by VASP on top of our DFT code's G₀W₀, on the structure that r²SCAN+rVV10 relaxed in our DFT code, without spin–orbit coupling or phonons. Starting from HSE06, the levels and orbitals are iterated in both G and the screening.", "Spin–orbit coupling on In and Tl can narrow the gap by tenths of an eV or more where their p or d states form a band edge, above all a degenerate one."], "values": {"band_gap_by_QSGW_in_eV": 1.9, "least_direct_gap_by_QSGW_in_eV": 1.9}, "structure": {"cell": {"a": 8.06, "c": 6.859}, "sites": [["Tl", "4a", 0, 0, 0.25], ["In", "4b", 0, 0.5, 0.25], ["Se", "8h", 0.1736, 0.6736, 0]], "relaxed_in": "r²SCAN+rVV10", "starting_structure": "a measured one from the Crystallography Open Database"}, "notes_on_the_results": {"notes": ["Band gap by QSGW: 1.90 eV, direct, at the zone-boundary point k = (1, 0, 0). Here k is in the reciprocal axes of the conventional cell.", "Between the two edge states HSE06 gives a gap of 1.10 eV, one step of GW from it gives 1.64 and QSGW gives 1.90."], "on_the_method": {"caveats": ["The numerical error is about ±0.09 eV, its largest part from the first step's extrapolations."], "uncertainty_of_the_calculation": {"band gap": "0.09 eV"}}}, "run_times": {"this_calculation": ["Our DFT code, G₀W₀@HSE06 quasiparticle energies with their ground state, 2 runs (8 atoms, 564 bands, 100 eV screening cutoff): 2.9 min (32 k-points) and 5.6 min (4×4×4 k-mesh) on 16 vCPUs (AMD EPYC).", "Our DFT code, G₀W₀@r²SCAN quasiparticle energies with their ground state, 3 runs (8 atoms, 4 k-points): from 44 s (564 bands, 100 eV screening cutoff) to 4.7 min (1,146 bands, 165 eV screening cutoff) on 4 vCPUs (Intel Xeon), summing to 7.0 min.", "Our DFT code, G₀W₀@r²SCAN quasiparticle energies with their ground state (8 atoms, 4 k-points, 2,195 bands, 260 eV screening cutoff): 7.6 min on 16 vCPUs (AMD EPYC)."]}}